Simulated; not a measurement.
{"formula": "KCuMnTe3", "space_group": "P2_1/m", "property": "band gap", "method": {"name": "HSE06, without phonons or spin–orbit coupling", "program": "dft", "known_error": "In our tests HSE06 left no gap in two magnets that are measured to have one of about 1 eV or more."}, "notes": ["The calculation keeps the crystal's symmetry, so it could miss a gap that needs orbitals or charges to order, or atoms to pair.", "The remaining notes are on the crystal's structure and ground state.", "r²SCAN+rVV10 can give a metal moments that are too large, or that the real one lacks, and can choose the wrong order."], "values": {"band_gap_eV": 0.0}, "structure": {"cell": {"a": 9.062, "b": 4.031, "c": 9.865, "beta": 111.02}, "sites": [["K", "2e", 0.2181, 0.25, 0.2609], ["Cu", "2e", 0.0682, 0.25, 0.587], ["Mn", "2e", 0.6817, 0.25, 0.1518], ["Te", "2e", 0.1204, 0.25, 0.8682], ["Te", "2e", 0.5321, 0.25, 0.8568], ["Te", "2e", 0.7646, 0.25, 0.4462]], "relaxed_in": "r²SCAN+rVV10", "starting_structure": "a calculated one from the Alexandria database"}, "ground_state": {"method": "r²SCAN+rVV10", "program": "dft", "energy_above_hull_meV_per_atom": 35, "band_gap_eV": 0.0, "band_gap_with_spin_orbit_eV": 0.0, "magnetic_order": "ferromagnetic"}, "notes_on_the_results": {"notes": ["Neither spin has a gap at the Fermi level in HSE06."]}, "run_times": {"this_property": ["HSE06 single point with band energies (12 atoms, 48 k-points, bands at 10 k-points, spin-polarised): 1.9 min on 16 vCPUs (Intel Xeon).", "HSE06 single point with band energies (12 atoms, 48 k-points, bands at 10 k-points, spin-polarised): 2.0 min on 32 vCPUs (Intel Xeon).", "PBEsol+U single point, 2 runs (12 atoms, 12 k-points, spin-polarised): 11 to 13 s each on 4 vCPUs (Intel Xeon).", "PBEsol+U search for the lowest filling of the orbitals (12 atoms, 12 k-points, spin-polarised, light settings): 18 s on 4 vCPUs (Intel Xeon).", "Together these used 99 vCPU-minutes."]}}